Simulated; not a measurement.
{"formula": "TlTbIn2Cl6", "space_group": "R3", "property": "effective masses", "method": {"name": "r²SCAN+rVV10 without spin–orbit coupling or phonons, as the bare bands' conductivity masses, averaged over each edge's carriers at 300 K", "program": "Our DFT code and BoltzTraP2 26.3.1", "known_error": "Without spin–orbit coupling, masses in compounds of Tl, Pb, Bi, Po or At can be far off, and in our tests on two lead chalcogenides were about four times the measured ones or more."}, "notes": ["A carrier's mass is the harmonic mean over directions.", "The distance to the next band is the least at one k-point, among the states within 0.1 eV of the edge.", "Spin–orbit coupling on its heavy atoms can change the masses markedly.", "Real 4f levels, which are left out, can lie within the gap, and then take the place of a band edge.", "Coordinates of k are in the reciprocal axes of the conventional cell.", "The remaining notes are on the crystal's structure and ground state.", "Tb is calculated as trivalent, with its 4f electrons held in the core, so their moment and levels are left out. Its PAW file is pslibrary's, regenerated with an added f projector that was set by agreement with VASP.", "The gap in r²SCAN+rVV10 is usually too narrow, but the 4f levels that are left out, above all Pr's and Tb's, can really lie inside a wide gap, and make the real one narrower still.", "With spin–orbit coupling a gap in r²SCAN+rVV10 is usually too narrow, so it needn't be nearer the real one than the gap without.", "The ground state's values with spin–orbit coupling are our DFT code's without it, plus the changes that VASP finds in r²SCAN, since our DFT code can't add it with our PAW files that hold 4f electrons in the core."], "caution": "The crystal's structure or ground state is in some doubt; see the notes after the results.", "structure": {"cell": {"a": 7.97, "c": 16.498}, "sites": [["Tl", "3a", 0, 0, 0], ["Tb", "3a", 0, 0, 0.4674], ["In", "3a", 0, 0, 0.2272], ["In", "3a", 0, 0, 0.7483], ["Cl", "9b", 0.0172, 0.4152, 0.2106], ["Cl", "9b", 0.0809, 0.6662, 0.0273]], "relaxed_in": "r²SCAN+rVV10", "starting_structure": "a calculated one from the Alexandria database"}, "values": {"electron_mass_mₑ": 1.1, "electron_masses_by_direction_mₑ": {"in the ab plane": 1.6, "along c": 0.69}, "electron_density_of_states_mass_mₑ": 3.8, "effective_density_of_conduction_states_at_300_K_per_cm3": 1.8e+20, "conduction_bottom_at": "near k = (0.44, −0.22, 1.33)", "distance_to_the_next_conduction_band_eV": 0.44, "hole_mass_mₑ": 2.9, "hole_masses_by_direction_mₑ": {"in the ab plane": 3.8, "along c": 1.9}, "hole_density_of_states_mass_mₑ": 2.7, "effective_density_of_valence_states_at_300_K_per_cm3": 1.1e+20, "valence_top_at": "zone-boundary point k = (0, 0, 1.5)", "distance_to_the_next_valence_band_eV": 0.3}, "ground_state": {"method": "r²SCAN+rVV10", "program": "our DFT code", "energy_above_hull_meV_per_atom": 61, "magnetic_order_without_4f_moments": "none"}, "notes_on_the_results": {"notes": ["The remaining notes are on the crystal's structure and ground state.", "The crystal's relaxation moved far from the starting structure.", "The ground state's band edges weren't searched for again with spin–orbit coupling, so its gap with that may be too wide."]}, "run_times": {"this_property": ["Our DFT code, r²SCAN+rVV10 single point with band energies, 2 runs (10 atoms, 50 k-points): 17 s (bands at 1 k-point) and 27 s (bands at 30 k-points) on 4 vCPUs (Intel Xeon).", "Our DFT code, r²SCAN+rVV10 single point with band energies, 4 runs (10 atoms, 50 k-points): from 37 s (bands at 251 k-points) to 51 s (bands at 320 k-points) on 16 vCPUs (Intel Xeon), summing to 3.0 min.", "BoltzTraP2, band interpolation and Boltzmann transport (10 atoms, 4 bands, 467 irreducible k-points): 4 s on 4 vCPUs (AMD EPYC).", "Together these used 51 vCPU-minutes."]}}